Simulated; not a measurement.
{"subject": "InAs with Te on 1.56% of the As sites (2.8×10²⁰ cm⁻³)", "series": ["Dopants on 1.56% of the As sites of InAs (2.8×10²⁰ cm⁻³)", "Te on As in InAs"], "host": {"name": "InAs", "space_group": "F-43m", "conventional_vectors_ang": {"a": [6.082, 0.0, 0.0], "b": [0.0, 6.082, 0.0], "c": [0.0, 0.0, 6.082]}, "about": "Its lattice was relaxed beforehand in our DFT code, with r²SCAN+rVV10.", "conduction_edge_at": "Γ", "valence_edge_at": "Γ"}, "cell": {"about": "One neutral dopant in a periodic cell with the undoped lattice, so the dopants form an ordered array, all of them substitutional, with no pairs, clusters or compensating defects. It doesn't show whether so much can be dissolved, or how much of it would be active in a real sample. In particular, one neutral dopant can't form a negative DX centre by taking another's electron.", "formula": "In64As63Te", "nearest_dopants_apart_ang": 17.2, "vectors_ang": [[0.0, 12.165, 12.165], [12.165, 0.0, 12.165], [12.165, 12.165, 0.0]]}, "structure": {"method": "r²SCAN in VASP 6.6.1 (our patched build), on a k-mesh of 3×3×3, through Γ, with our own optimiser. PBEsol first relaxed 6 starts with no symmetry in a cell of 64 atoms: the dopant on its site, with its neighbours moved out or in, with a bond broken in either of two ways, and shaken. r²SCAN then relaxed the lowest few there, each with the symmetry that it nearly had, and the best once more with no symmetry and a bond stretched. The lowest, and up to three others that might be lower at this concentration, were then relaxed in this cell. A form with less symmetry is taken only if it's lower by about 0.03 eV. In r²SCAN, a dopant whose valence differs from the replaced atom's began with a moment, and unless one is given lost it, or was lower without it. A hybrid's own relaxation, which wasn't run, might trap a carrier that this leaves free.", "site": "As site, beside 4 In", "point_group": "-43m", "keeps_the_site's_symmetry": true, "dopant's_move_ang": 0.0, "bonds_ang": ["In 2.876", "In 2.876", "In 2.876", "In 2.876"], "the_replaced_atom's_bonds_ang": ["In 2.634", "In 2.634", "In 2.634", "In 2.634"], "atoms_near_the_dopant_ang": ["Te 0.000 0.000 0.000", "In -1.661 1.661 1.660", "In 1.661 -1.661 1.660", "In -1.661 -1.661 -1.661", "In 1.661 1.661 -1.661"]}, "lattice_strain": {"no_result": "It's left out, as this cell's k-mesh is too coarse. "}, "bands": {"method": "Each method is a self-consistent run in VASP 6.6.1 (our patched build) on the structure above, with a Gaussian smearing of 0.08 eV and no spin–orbit coupling. Our own script unfolds its orbitals by projecting them on the host's Bloch states. A doped cell's band edge is where most of the weight of the host's edge state has gone, so the dopant's own states may lie in the gap beyond it. Where the dopant splits degenerate states, an edge or valley is the mean of those that fold onto one k-point of the cell. Changes are from the same cell with no dopant, and an edge's own shift is against the mean potential at the cores of the host's atoms beyond the dopant's neighbours. A share on an atom is that of the weight within all the atoms' spheres. Carriers count as free where over half of their orbital (or 35%, if that gives a whole number of them) lies on the host's few states nearest the edge, or nearly all on its nearest dozen, and the edge itself holds some. Two filled orbitals that share one such state evenly count as one. The plane waves reach 330 eV, with the PAW files As_GW, In_d_GW and Te_GW. The undoped host's Fermi surface for that many carriers comes from fine k-meshes of its primitive cell, in the same method, at 0 K, and gives the rigid bands' values. The unfolded band's shift and slope at 4 pairs of k-points then give the values with the dopant, and those with the same carriers in a uniform background in its place. Those points lie away from the array's Bragg planes, on HSE06's surface for the nearest of 0.5, 1, 2 or 3 carriers in the cell. An ordered array also slows an orbital just by mixing in the host's states that it folds nearby, as a random alloy wouldn't. So the slope is divided by that which the same mixture of up to 14 of the nearest would have in the rigid bands. The Fermi level and the edges keep the array's repulsion between those states, except among nearly level ones, whose mean is taken. The optical mass is ne²/ε₀ωp², with ωp unscreened, so a measured plasma edge lies lower by about √ε∞. It has no enhancement by phonons. None of these functionals has the carriers' dynamical screening, which narrows a real doped crystal's gap, and only the hybrid has part of their exchange. The absorption edge is the lowest vertical transition that the carriers don't block, whether or not it's allowed, with no excitons or band tails. The band that holds no carriers is taken to shift as its edge does. The array folds host states near the conduction edge onto each other, and the dopant's self-consistent potential mixes them. The scattering potential is the root-mean-square matrix element between those that first become nearly level, about 1.25 eV from the edge and 0.45 Å⁻¹ apart, times the cell's volume. Where a second band is nearly level at the same wavevector, the mean includes the element with it too, which may be zero by symmetry. In the Born approximation the rate of scattering between them goes as its square. It isn't a mobility, and says nothing of scattering between other states. It's left out where the dopant mixes them strongly with further levels.", "known_error": "The masses missed our check against measured plasma energies: for 10 pairs of host and dopant, HSE06's median error was 32%, and the meta-GGAs' 19 to 34%. In HSE06, Mo in In₂O₃ got no mass, and counts as a miss. P in Ge was within 1%, Sn in In₂O₃ about 10% too light, C in GaAs 45% too heavy, and Nb in SrTiO₃ 65% too light. Two labs' masses for Al in ZnO themselves differ by a factor of 1.8. The rise of the absorption edge, or of the Fermi level over the valence edge, missed our check: for 10 donors in oxides and GaN, HSE06's was always above the measured one, by a median of 0.24 eV, or 82%, and the meta-GGAs' by 0.23 to 0.29 eV. It had the right order in 39 of the 41 pairs of one lab's samples that differ by over 0.05 eV. The gap's narrowing by carriers missed our check: for Si in β-Ga₂O₃ and Zn in GaAs, HSE06 gave only about 12% of that inferred from measurements, and the meta-GGAs about 5%. In our tests on F in ZnO and Al in Si, a cutoff of 620 eV with finer grids moved the meta-GGAs' change of gap, Fermi level and mass by at most 1%. For Al in 54 atoms of Si, a finer k-mesh moved HSE06's by 3%, 1% and under 1%. The array's shape matters. For 147 dopants in two shapes of cell, scaled to one concentration, r²SCAN's change of gap differed by a median of 0.012 eV (28% of it), and for one in ten by over 0.04 eV, or more than its own size. Between two shapes of cell, for 120 donors and acceptors in r²SCAN, the dopant's effect on the Fermi level differed by a median of 0.006 eV (2% of its depth), and for one in ten by over 0.04 eV (9%). Its effect on the mass differed by under 4% of the mass for nine in ten. ", "r²SCAN, a meta-GGA": {"k_mesh": "3×3×3, through Γ", "spin": "It was run without spin.", "outcome": "Each dopant gives 1 free electron to the host's conduction band, or 2.8×10²⁰ cm⁻³.", "gap_change_eV": 0.014, "conduction_edge": {"shift_eV": -0.011, "weight_kept_percent": 100, "on_the_dopant_percent": 0.4}, "valence_edge": {"shift_eV": -0.025, "weight_kept_percent": 99, "on_the_dopant_percent": 1.0}, "free_electrons": {"with_the_dopant": {"fermi_level_above_the_conduction_edge_eV": 1.19, "fermi_level_above_the_valence_edge_eV": 1.333, "absorption_edge's_rise_eV": 1.267, "optical_mass_in_electron_masses": 0.232, "unscreened_plasma_energy_eV": 1.29}, "undoped_in_a_uniform_background": {"gap_change_eV": -0.004, "fermi_level_above_the_conduction_edge_eV": 1.201, "absorption_edge's_rise_eV": 1.259, "optical_mass_in_electron_masses": 0.231, "unscreened_plasma_energy_eV": 1.29}, "undoped_with_rigid_bands": {"fermi_level_above_the_conduction_edge_eV": 1.201, "absorption_edge's_rise_eV": 1.264, "optical_mass_in_electron_masses": 0.231, "unscreened_plasma_energy_eV": 1.29, "states_at_the_fermi_level_per_eV_cm3": 1.8e+21}, "rigid_bands'_change_with_spin_orbit_coupling": {"fermi_level's_depth_eV": -0.001, "optical_mass_percent": 0}}, "band_at_the_fermi_surface": {"slope_over_the_undoped_band's": 1.0, "at_each_pair_of_k_points": [1.0, 1.0, 1.0, 1.0], "with_only_the_seven_nearest_put_down_to_the_array": 1.0, "with_the_array's_own_slowing": 1.0, "weight_kept_percent": 99, "on_the_dopant_percent": 0.8, "mostly_in_its_shell": "p", "on_the_replaced_atom_when_undoped_percent": 0.6}, "scattering_potential_for_electrons_eV_ang3": 37.0}, "TASK, a meta-GGA made for band gaps": {"k_mesh": "3×3×3, through Γ", "spin": "It was run without spin.", "outcome": "Each dopant gives 1 free electron to the host's conduction band, or 2.8×10²⁰ cm⁻³.", "gap_change_eV": 0.009, "conduction_edge": {"shift_eV": -0.018, "weight_kept_percent": 100, "on_the_dopant_percent": 0.5}, "valence_edge": {"shift_eV": -0.027, "weight_kept_percent": 99, "on_the_dopant_percent": 0.9}, "free_electrons": {"with_the_dopant": {"fermi_level_above_the_conduction_edge_eV": 1.122, "fermi_level_above_the_valence_edge_eV": 1.786, "absorption_edge's_rise_eV": 1.205, "optical_mass_in_electron_masses": 0.255, "unscreened_plasma_energy_eV": 1.23}, "undoped_in_a_uniform_background": {"gap_change_eV": -0.011, "fermi_level_above_the_conduction_edge_eV": 1.133, "absorption_edge's_rise_eV": 1.196, "optical_mass_in_electron_masses": 0.253, "unscreened_plasma_energy_eV": 1.23}, "undoped_with_rigid_bands": {"fermi_level_above_the_conduction_edge_eV": 1.131, "absorption_edge's_rise_eV": 1.205, "optical_mass_in_electron_masses": 0.254, "unscreened_plasma_energy_eV": 1.23}}, "band_at_the_fermi_surface": {"slope_over_the_undoped_band's": 1.0, "at_each_pair_of_k_points": [1.0, 1.0, 1.0, 1.0], "with_only_the_seven_nearest_put_down_to_the_array": 1.0, "with_the_array's_own_slowing": 1.0, "weight_kept_percent": 99, "on_the_dopant_percent": 0.9, "mostly_in_its_shell": "p", "on_the_replaced_atom_when_undoped_percent": 0.7}, "scattering_potential_for_electrons_eV_ang3": 40.0}, "LAK, a meta-GGA made for gaps and bonding": {"k_mesh": "3×3×3, through Γ", "spin": "It was run without spin.", "outcome": "Each dopant gives 1 free electron to the host's conduction band, or 2.8×10²⁰ cm⁻³.", "gap_change_eV": 0.011, "conduction_edge": {"shift_eV": -0.014, "weight_kept_percent": 100, "on_the_dopant_percent": 0.5}, "valence_edge": {"shift_eV": -0.024, "weight_kept_percent": 99, "on_the_dopant_percent": 0.9}, "free_electrons": {"with_the_dopant": {"fermi_level_above_the_conduction_edge_eV": 1.062, "fermi_level_above_the_valence_edge_eV": 1.661, "absorption_edge's_rise_eV": 1.138, "optical_mass_in_electron_masses": 0.241, "unscreened_plasma_energy_eV": 1.26}, "undoped_in_a_uniform_background": {"gap_change_eV": -0.004, "fermi_level_above_the_conduction_edge_eV": 1.072, "absorption_edge's_rise_eV": 1.133, "optical_mass_in_electron_masses": 0.241, "unscreened_plasma_energy_eV": 1.26}, "undoped_with_rigid_bands": {"fermi_level_above_the_conduction_edge_eV": 1.073, "absorption_edge's_rise_eV": 1.138, "optical_mass_in_electron_masses": 0.241, "unscreened_plasma_energy_eV": 1.26, "states_at_the_fermi_level_per_eV_cm3": 1.8e+21}}, "band_at_the_fermi_surface": {"slope_over_the_undoped_band's": 1.0, "at_each_pair_of_k_points": [1.0, 1.0, 1.0, 1.0], "with_only_the_seven_nearest_put_down_to_the_array": 1.0, "with_the_array's_own_slowing": 1.0, "weight_kept_percent": 99, "on_the_dopant_percent": 0.9, "mostly_in_its_shell": "s", "on_the_replaced_atom_when_undoped_percent": 0.6}, "scattering_potential_for_electrons_eV_ang3": 34.0}, "no_result": {"HSE06": "It wasn't run in this cell."}}, "run_times": ["PBEsol relaxation of a doped cell in VASP, 6 runs (64 atoms): 264 to 582 s each on 8 vCPUs (AMD EPYC, Intel Xeon).", "r²SCAN relaxation of a doped cell in VASP, 3 runs (64 to 128 atoms): 648 to 4,115 s each on 32 vCPUs (AMD EPYC).", "r²SCAN bands of the doped cell in VASP (128 atoms): 4,901 s on 32 vCPUs (AMD EPYC).", "r²SCAN bands of the undoped cell in VASP (128 atoms): 3,696 s on 32 vCPUs (AMD EPYC).", "r²SCAN bands of the undoped cell with carriers in a uniform background in VASP (128 atoms): 5,140 s on 32 vCPUs (AMD EPYC).", "TASK bands of the doped cell in VASP (128 atoms): 4,593 s on 32 vCPUs (AMD EPYC).", "TASK bands of the undoped cell in VASP (128 atoms): 4,519 s on 32 vCPUs (AMD EPYC).", "TASK bands of the undoped cell with carriers in a uniform background in VASP (128 atoms): 4,598 s on 32 vCPUs (AMD EPYC).", "LAK bands of the doped cell in VASP (128 atoms): 4,344 s on 32 vCPUs (AMD EPYC).", "LAK bands of the undoped cell in VASP (128 atoms): 5,405 s on 32 vCPUs (AMD EPYC).", "LAK bands of the undoped cell with carriers in a uniform background in VASP (128 atoms): 4,293 s on 32 vCPUs (AMD EPYC).", "r²SCAN stress of the doped cell in VASP (128 atoms): 5,086 s on 32 vCPUs (AMD EPYC).", "r²SCAN stress of the undoped cell in VASP (128 atoms): 3,291 s on 32 vCPUs (AMD EPYC)."]}